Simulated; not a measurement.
{"formula": "In0.5Ga0.5N", "space_group": "P6_3mc", "property": "random alloy", "of": {"alloy": "In1-xGaxN", "x": 0.5}, "method": {"name": "r²SCAN on a special quasirandom cell of 120 atoms, at 0 K and without the entropy of mixing; the gap is HSE06's without spin–orbit coupling, self-consistent on one k-point, plus what a dense mesh adds in the end members, and with degenerate band edges averaged", "program": "The DFT code, and icet 4.0 for the arrangement", "known_error": "In our tests on 14 alloys of tetrahedral semiconductors, the gap (with spin–orbit coupling, where that was calculated) was on average 0.2 eV narrower than the measured one (mostly at low temperature); and two nitrides' bowing was on average 0.4 eV too small."}, "notes": ["The distances are means over each shared site's 4 nearest atoms.", "The formation energy is relative to tetragonal In, α-Ga and N₂ molecules."], "structure": {"cell": {"a": 3.363, "c": 5.452}, "sites": [[{"In": 0.5, "Ga": 0.5}, "2b", "1/3", "2/3", 0], ["N", "2b", "1/3", "2/3", 0.3779]], "relaxed_in": "r²SCAN", "starting_structure": "one between the relaxed InN and GaN, both begun in the structure of InN, which is a measured one from the Crystallography Open Database"}, "values": {"band_gap_eV": 1.65, "band_gap_with_spin_orbit_eV": 1.65, "gap_type": "direct", "valence_top_at": "Γ", "conduction_bottom_at": "Γ", "bowing_at_this_x_eV": 1.16, "end_members_gaps_in_this_structure_eV": {"InN": 0.67, "GaN": 3.2}, "mixing_energy_meV_per_atom": 45.7, "interaction_parameter_eV_per_shared_site": 0.365, "formation_energy_eV_per_atom": -0.331, "density_g_per_cm3": 6.61, "volume_Å3_per_atom": 13.35, "volume_above_vegards_law_percent": -0.2, "mean_nearest_neighbour_distances_Å": {"In–N": 2.14, "Ga–N": 1.97}}, "measured": ["Measured on In0.5Ga0.5N (alloy, wurtzite, P63mc): band gap 1.75 eV (film, 295 K, optical absorption)."], "ground_state": {"method": "r²SCAN", "program": "dft", "energy_above_hull_meV_per_atom": 46}, "notes_on_the_results": {"notes": ["The structure is the supercell's average, in InN's symmetry, and the atoms lie up to 0.26 Å from its sites. A learned potential took the relaxation's first steps, and DFT finished it.", "Another structure of this formula, one built by analogy in space group P-4m2, lies 17 meV per atom above the crystal."]}, "run_times": {"this_property": ["r²SCAN single point, 7 runs (4 atoms): from 2 s (600 k-points, light settings) to 6 s (196 k-points, spin-polarised) on 4 vCPUs, summing to 28 s.", "r²SCAN relaxation, 2 runs (4 atoms): 2 s (245 k-points, 3 steps) and 13 s (847 k-points, 4 steps) on 4 vCPUs.", "r²SCAN relaxation, 2 runs: 10 s (4 atoms, 4,332 k-points, 2 steps) and 8.7 min (120 atoms, 2×2×2 k-mesh, 4 steps) on 16 vCPUs.", "r²SCAN single point with band energies, 6 runs (4 atoms): from 1 s (245 k-points, bands at 3 k-points) to 9 s (847 k-points, bands at 300 k-points) on 4 vCPUs, summing to 19 s.", "r²SCAN single point with band energies (120 atoms, 1 k-point, bands at 1 k-point): 73 s on 16 vCPUs (AMD EPYC).", "The learned potential PET-MAD, relaxations of the shaken end members, with the choice of their supercell (120 atoms): 82 s on 4 vCPUs (AMD EPYC).", "HSE06 single point with band energies, 4 runs (4 atoms, bands at 1 k-point): from 10 s (320 k-points) to 13 s (30 k-points) on 16 vCPUs (AMD EPYC), summing to 47 s.", "icet and the learned potential PET-MAD, search for a special quasirandom structure, and its relaxation to start DFT from (120 atoms): 42 s on 4 vCPUs (Intel Xeon).", "r²SCAN+SOC single point with band energies, 2 runs (4 atoms, 30 k-points, bands at 1 k-point): 5 to 6 s each on 4 vCPUs (AMD EPYC).", "HSE06 single point with unfolded bands (120 atoms, 1 k-point, bands at 1 k-point): 17 min on 16 vCPUs (AMD EPYC).", "Together these used 7.6 vCPU-hours.", "Its runs, timed or not, include those on its pure end members."]}}